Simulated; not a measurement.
{"property": "hyperfine couplings of a paramagnetic defect, as ESR and ENDOR would see them", "host": "hexagonal La₂O₃", "formula": "La2O3", "defect": "a vacancy of La next to a vacancy of O", "symbol": "v_La–v_O", "charge": -2, "spin_S": "1/2", "lies_on": "site 2 of O's 2 kinds (4 La at a mean 2.39 Å in the crystal)", "method": "Every coupling is calculated by DFT, and not measured, in the plane-wave PAW program VASP 6.6.1 (a patched build), with the tensors as in Szász, Hornos, Marsman and Gali (Phys. Rev. B 88, 075202). Each is under its method's name: the screened hybrid HSE06; DD-PBE0, an unscreened hybrid with a share of 1/ε∞ = 0.225 of exact exchange (with ε∞ from r²SCAN in our DFT code); the meta-GGA r²SCAN; or the GGA PBEsol. With less exact exchange a trapped carrier tends to spread further. The cell has 120 sites, on r²SCAN's lattice from our DFT code, with the Γ point alone, a cutoff of 400 eV and the PAW files La_GW and O. The starting structure and the spin came from an earlier search over sites, shapes and spins, in r²SCAN and HSE06 in our DFT code. HSE06 relaxed it at that spin, aiming at forces under 0.05 eV/Å. Each method was then made self-consistent at that one structure and spin, from HSE06's orbitals. The contact term includes VASP's perturbative term for the core's polarisation at O, which VASP finds with a GGA's potential in every method. It leaves out the frozen core's polarisation at La. No quadrupole coupling is given for La, as the field gradient there depends too much on the PAW file or on spin–orbit coupling. The calculation is scalar-relativistic, with no spin–orbit coupling, and so has no g shift and no orbital term. It has no vibrations either. Nuclear spins, moments and abundances are from EasySpin's table, after Stone (IAEA INDC(NDS)-0658 and 0650).", "lab_check": "For nuclei other than transition-metal guests' own, the method passed its check against 73 measured couplings of 45 centres: HSE06's median error in a coupling's size was 7%, with 65 within 30%. DD-PBE0's was 7%, r²SCAN's 10% and PBEsol's 19%. HSE06's median error in 16 measured quadrupole couplings' sizes was 8%, and 58 of 71 centres had the point group of their source's model. Signs weren't checked, and many of the measured values were read from abstracts or from others' tables. Another 8 measured centres have no finished calculation.", "known_error": "In tests in HSE06 on a few centres, the largest coupling of the atom with the most spin changed by up to 7% in a cell twice as large (5 centres, in SiC, AlN, Si₃N₄ and HfO₂), by up to 3% with a higher cutoff and finer grids (9 centres), and by under 1% when relaxed further (10). In the first two of those tests, weaker couplings changed by up to 11% and 6%. All of those were at the Γ point. For five more centres in smaller cells of InGaZnO₄, In₂O₃ and ZnO, three of them at a mean-value point, the higher cutoff and finer grids changed none by over 4%. In narrower gaps the spin reaches further, and the errors are larger: for Se⁺ in Si, in PBEsol, 512 sites on a mesh changed the nearest Si's coupling by about 20%, and a weaker one by over a factor of two. Each PAW file was tested on a few small radicals or free ions, against all-electron X2C in PySCF in the same functional, with the coupling's operator by our own code. Each isotope below has VASP's error in a for the worst test with s-like spin, and for the worst with pure p or d spin, whose a comes from polarisation alone, where there was such a test. Those errors are percentages of the all-electron HSE06 value, and a positive one lies on the side away from zero. With p or d spin, much of r²SCAN's and PBEsol's difference from HSE06 in a is this error in the core's treatment, so b and the atoms' spins compare the functionals more fairly. The field gradients weren't tested in that way. Quadrupole couplings of B, Zn, Ga, Ge and In may be somewhat off. Searching 61 defects again, with three times the random moves, found a lower state at 7 of their 183 stable charges (4%).", "definitions": "Couplings are for H = S·A·I, with the state's whole spin S, and include the sign of the isotope's magnetic moment. The isotropic part a is the contact term. The axial part b is half of the dipolar principal value of largest size, so an axial tensor has a + 2b along its axis and a − b across it. At g = 2, 28.0 MHz splits a line by 1 mT. Vzz is the electric field gradient's principal value of largest size, and η is |Vxx − Vyy|/|Vzz|. In the methods other than HSE06, b and Vzz are from the principal values whose axes lie nearest to HSE06's. An atom's spin is the net spin, in electrons, of all the space that is nearer to it than to any other atom, so a vacancy's is shared among its neighbours. The parts by angular momentum are those within its PAW sphere, which misses much of a diffuse orbital and can take in some of a neighbour's. Places are in Å from the defect's middle. They and the axes are in the Cartesian frame of the primitive cell below. A small v is a vacancy.", "structure_in_HSE06": {"in_words": "A 4-fold site of O is empty. A 7-fold site of La is empty. The two empty sites are 2.37 Å apart. Of the host's other atoms, these have drawn together: O–La from 3.68 to 2.67 Å.", "atoms_as_element_x_y_z_spin": ["La -2.04 -2.27 0.36 0.22", "La 2.04 -2.27 0.36 0.22", "O -2.10 2.37 -0.44 0.01", "O 2.10 2.37 -0.44 0.01", "La 0.00 -1.17 -2.92 0.22", "O 1.91 -2.21 -2.05 0.06", "O -1.91 -2.21 -2.05 0.06", "O 0.00 -3.28 1.74 0.03", "O 2.22 -0.24 1.90 0.03", "O -2.22 -0.24 1.90 0.03", "O 0.00 3.78 1.94 0.00", "O 0.00 1.14 -3.03 0.02", "O 0.00 1.19 3.89 0.00", "La 0.00 -1.09 3.25 0.02", "La 1.95 2.33 3.27 0.00", "La -1.95 2.33 3.27 0.00"]}, "spin_on_all_atoms_by_element": {"HSE06": {"La": 0.69, "O": 0.32}, "DD-PBE0": {"La": 0.68, "O": 0.32}, "r²SCAN": {"La": 0.69, "O": 0.31}, "PBEsol": {"La": 0.69, "O": 0.31}}, "isotopes": {"¹³⁹La": {"I": "7/2", "γ/2π_MHz/T": 6.061, "Q_barn": 0.2, "natural_abundance_percent": 99.91, "tests_on_radicals": {"with pure d spin": "none", "with s-like spin": {"all_electron_a_in_HSE06_MHz": 2920, "VASP's_error_percent": {"HSE06": -8, "r²SCAN": -11, "PBEsol": -17}}, "VASP's_error_in_b_in_HSE06_percent": -2}}, "¹⁷O": {"I": "5/2", "γ/2π_MHz/T": -5.774, "Q_barn": -0.0256, "natural_abundance_percent": 0.038, "tests_on_radicals": {"with s-like spin": {"all_electron_a_in_HSE06_MHz": -275, "VASP's_error_percent": {"HSE06": 3, "r²SCAN": 15, "PBEsol": 6}}, "with pure p spin": {"all_electron_a_in_HSE06_MHz": -58.8, "VASP's_error_percent": {"HSE06": 5, "r²SCAN": 69, "PBEsol": 19}}, "VASP's_error_in_b_in_HSE06_percent": 2}}}, "about_the_shells": "No symmetry was imposed on the runs. The approximate point group has those of the crystal's operations that keep the nearby atoms within 0.07 Å (0.2 Å in a flexible network, if its bonds match), and the main spins and their couplings within 15%, in HSE06 or on a mesh if one was run. Spins and tensors are averaged over it, since the supercell and its k-point often have less symmetry than the defect. Where they split like nuclei by more than that, the group found is too low. A shell is the nuclei of one element that lie about as far from the defect's middle and whose principal values match within about 5% of the largest, by symmetry or by chance. Its values are their mean, and its place, neighbours and axis are those of one of them. Only the defect's own atoms, those with the most spin and the most strongly coupled are given, and none that lies nearly as close to the defect's image in the next cell. The values are for one frozen structure, whose spin can be gathered on fewer atoms than ESR finds. A real centre that hops or tunnels between like distortions shows their average, and one on another of the host's sites may differ.", "approximate_point_group": "Cs", "shells": [{"nucleus": "¹³⁹La", "count": 1, "role": "the one with the most spin in HSE06", "place_Å": "0.00 -1.17 -2.92", "neighbours": "6 O at 2.31 to 2.83 Å", "spin_on_each_atom": {"HSE06": 0.217, "DD-PBE0": 0.216, "r²SCAN": 0.218, "PBEsol": 0.209}, "spin_in_its_sphere_in_HSE06": {"s": 0.006, "p": 0.006, "d": 0.057, "f": 0.005}, "isotropic_a_MHz": {"HSE06": 364, "DD-PBE0": 366, "r²SCAN": 380, "PBEsol": 403}, "axial_b_MHz": {"HSE06": 8.62, "DD-PBE0": 8.96, "r²SCAN": 7.84, "PBEsol": 8.33}, "principal_values_in_HSE06_MHz": [382, 359, 353], "axis_of_b_in_HSE06": "0.00 0.30 0.95"}, {"nucleus": "¹³⁹La", "count": 2, "place_Å": "2.04 -2.27 0.36", "from_the_nearest_atom_with_the_most_spin_Å": 4.02, "neighbours": "6 O at 2.35 to 2.66 Å", "spin_on_each_atom": {"HSE06": 0.216, "DD-PBE0": 0.215, "r²SCAN": 0.215, "PBEsol": 0.204}, "spin_in_its_sphere_in_HSE06": {"s": 0.005, "p": 0.012, "d": 0.042, "f": 0.008}, "isotropic_a_MHz": {"HSE06": 265, "DD-PBE0": 265, "r²SCAN": 279, "PBEsol": 265}, "axial_b_MHz": {"HSE06": 25.3, "DD-PBE0": 25.6, "r²SCAN": 24.7, "PBEsol": 24.1}, "principal_values_in_HSE06_MHz": [316, 242, 237], "axis_of_b_in_HSE06": "0.82 -0.46 0.33"}, {"nucleus": "¹³⁹La", "count": 1, "place_Å": "0.00 -1.09 3.25", "from_the_nearest_atom_with_the_most_spin_Å": 6.17, "neighbours": "7 O at 2.37 to 2.73 Å", "spin_on_each_atom": {"HSE06": 0.017, "DD-PBE0": 0.017, "r²SCAN": 0.017, "PBEsol": 0.022}, "spin_in_its_sphere_in_HSE06": {"p": 0.001, "d": 0.003, "f": 0.002}, "isotropic_a_MHz": {"HSE06": 20.1, "DD-PBE0": 20.7, "r²SCAN": 18.6, "PBEsol": 30.4}, "axial_b_MHz": {"HSE06": 1.99, "DD-PBE0": 2.01, "r²SCAN": 1.99, "PBEsol": 2.15}, "principal_values_in_HSE06_MHz": [24.1, 18.3, 18.0], "axis_of_b_in_HSE06": "0.00 0.01 1.00"}, {"nucleus": "¹³⁹La", "count": 2, "place_Å": "-3.94 -1.17 -2.79", "from_the_nearest_atom_with_the_most_spin_Å": 3.95, "neighbours": "7 O at 2.35 to 2.71 Å", "spin_on_each_atom": {"HSE06": 0.001, "DD-PBE0": 0.001, "r²SCAN": 0.002, "PBEsol": 0.002}, "isotropic_a_MHz": {"HSE06": 12.3, "DD-PBE0": 12.6, "r²SCAN": 12.1, "PBEsol": 16.7}, "axial_b_MHz": {"HSE06": 0.33, "DD-PBE0": 0.34, "r²SCAN": 0.33, "PBEsol": 0.28}, "principal_values_in_HSE06_MHz": [13.0, 12.1, 12.0], "axis_of_b_in_HSE06": "0.94 -0.20 0.29"}, {"nucleus": "¹³⁹La", "count": 1, "place_Å": "0.00 -5.63 0.31", "from_the_nearest_atom_with_the_most_spin_Å": 5.51, "neighbours": "7 O at 2.36 to 2.75 Å", "spin_on_each_atom": {"HSE06": 0.001, "DD-PBE0": 0.001, "r²SCAN": 0.001, "PBEsol": 0.003}, "isotropic_a_MHz": {"HSE06": 11.1, "DD-PBE0": 11.5, "r²SCAN": 11.1, "PBEsol": 19.0}, "axial_b_MHz": {"HSE06": 0.39, "DD-PBE0": 0.39, "r²SCAN": 0.28, "PBEsol": 0.38}, "principal_values_in_HSE06_MHz": [11.9, 10.8, 10.6], "axis_of_b_in_HSE06": "0.00 1.00 -0.02"}, {"nucleus": "¹⁷O", "count": 2, "place_Å": "-3.90 -3.42 1.79", "from_the_nearest_atom_with_the_most_spin_Å": 6.52, "neighbours": "6 La at 2.61 to 2.81 Å", "spin_on_each_atom": {"HSE06": 0.009, "DD-PBE0": 0.009, "r²SCAN": 0.009, "PBEsol": 0.01}, "spin_in_its_sphere_in_HSE06": {"s": 0.001, "p": 0.005}, "isotropic_a_MHz": {"HSE06": -7.76, "DD-PBE0": -7.73, "r²SCAN": -8.22, "PBEsol": -8.2}, "core's_part_of_a_in_HSE06_MHz": 0.75, "axial_b_MHz": {"HSE06": -1.11, "DD-PBE0": -1.12, "r²SCAN": -1.13, "PBEsol": -0.97}, "principal_values_in_HSE06_MHz": [-9.99, -6.68, -6.6], "axis_of_b_in_HSE06": "-0.50 -0.42 0.76", "quadrupole_coupling_eQVzz/h_MHz": {"HSE06": 0.52, "DD-PBE0": 0.51, "r²SCAN": 0.43, "PBEsol": 0.42}, "η_in_HSE06": 0.28}, {"nucleus": "¹⁷O", "count": 2, "place_Å": "1.91 -2.21 -2.05", "from_the_nearest_atom_with_the_most_spin_Å": 2.34, "neighbours": "4 La at 2.34 to 2.42 Å", "spin_on_each_atom": {"HSE06": 0.058, "DD-PBE0": 0.058, "r²SCAN": 0.055, "PBEsol": 0.052}, "spin_in_its_sphere_in_HSE06": {"p": 0.003}, "isotropic_a_MHz": {"HSE06": -3.28, "DD-PBE0": -3.33, "r²SCAN": -3.96, "PBEsol": -2.46}, "core's_part_of_a_in_HSE06_MHz": 0.47, "axial_b_MHz": {"HSE06": -1.56, "DD-PBE0": -1.57, "r²SCAN": -1.61, "PBEsol": -1.02}, "principal_values_in_HSE06_MHz": [-6.4, -1.85, -1.59], "axis_of_b_in_HSE06": "0.74 -0.24 -0.62", "quadrupole_coupling_eQVzz/h_MHz": {"HSE06": -0.53, "DD-PBE0": -0.53, "r²SCAN": -0.5, "PBEsol": -0.51}, "η_in_HSE06": 0.3}, {"nucleus": "¹⁷O", "count": 1, "place_Å": "0.00 -3.28 1.74", "from_the_nearest_atom_with_the_most_spin_Å": 5.11, "neighbours": "6 La at 2.65 to 2.88 Å", "spin_on_each_atom": {"HSE06": 0.034, "DD-PBE0": 0.034, "r²SCAN": 0.031, "PBEsol": 0.03}, "spin_in_its_sphere_in_HSE06": {"p": 0.003}, "isotropic_a_MHz": {"HSE06": -3.21, "DD-PBE0": -3.24, "r²SCAN": -3.26, "PBEsol": -2.39}, "core's_part_of_a_in_HSE06_MHz": 0.51, "axial_b_MHz": {"HSE06": -1.31, "DD-PBE0": -1.31, "r²SCAN": -1.35, "PBEsol": -0.75}, "principal_values_in_HSE06_MHz": [-5.83, -1.99, -1.82], "axis_of_b_in_HSE06": "0.00 -0.58 0.82", "quadrupole_coupling_eQVzz/h_MHz": {"HSE06": 0.85, "DD-PBE0": 0.84, "r²SCAN": 0.77, "PBEsol": 0.75}, "η_in_HSE06": 0.68}], "agreement_between_methods": {"about": "Each is against HSE06. The overlap is 1 − Σ|s − s′|/Σ(|s| + |s′|) over all atoms, and is 1 where their spins are the same. The counts and the mean are over the shells above that have a principal value of 5 MHz or more in HSE06, and the mean is of the changes' sizes, in the principal value whose axis lies nearest to that of HSE06's largest. DD-PBE0 has nearly HSE06's share of exact exchange in this host, so their agreement is little test.", "DD-PBE0": {"overlap_of_the_atoms'_spins": 1.0, "shells_with_the_same_sign_of_a": "8 of 8", "same_strongest_shell": true, "mean_change_in_the_largest_principal_value_percent": 1}, "r²SCAN": {"overlap_of_the_atoms'_spins": 0.99, "shells_with_the_same_sign_of_a": "8 of 8", "same_strongest_shell": true, "mean_change_in_the_largest_principal_value_percent": 5}, "PBEsol": {"overlap_of_the_atoms'_spins": 0.95, "shells_with_the_same_sign_of_a": "8 of 8", "same_strongest_shell": true, "mean_change_in_the_largest_principal_value_percent": 27}}, "host_crystal": {"space_group": "P-3m1", "primitive_cell_Å": ["3.9352 0.0000 0.0000", "-1.9676 3.4080 0.0000", "0.0000 0.0000 6.1270"], "supercell_matrix": [[2, 4, 0], [2, -2, 0], [-1, -2, -2]], "nearest_image_Å": 13.6}, "run_times": ["a rough start in PBEsol or PBEsol+U, an HSE06 relaxation, and the couplings in HSE06 and then in the three other methods, in VASP (118 atoms): 8,686 s on 16 vCPUs (AMD EPYC)."]}